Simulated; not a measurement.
{"formula": "Ba2Mg(OH)6", "space_group": "P2_1/c", "property": "spin–orbit splittings at the band edges", "method": {"name": "r²SCAN with spin–orbit coupling", "program": "dft", "known_error": "In our tests on 11 semiconductors with no atom heavier than tellurium, r²SCAN's split-off energies were typically 5% under the measured ones (in Carrier and Wei, arXiv:cond-mat/0403409), while its gaps are usually too narrow, and its spin splittings have had only one test against measurement (Sakano et al., arXiv:1205.3005)."}, "notes": ["The bands, and so the gap, were made self-consistent with spin–orbit coupling, with no atom moved.", "The crystal has an inversion, which with time reversal keeps every level twofold, so no band's spins are split.", "The remaining notes are on the crystal's structure and ground state.", "The gap in r²SCAN is typically 20 to 30% too narrow, by our tests."], "values": {"r²SCAN_gap_without_the_coupling_eV": 5.43, "r²SCAN_gap_with_the_coupling_eV": 5.42, "valence_top_at": "Γ", "conduction_bottom_at": "Γ", "valence_spin_splitting_meV": 0, "valence_spin_splitting_coefficient_α_eV_Å": 0, "conduction_spin_splitting_meV": 0, "conduction_spin_splitting_coefficient_α_eV_Å": 0}, "structure": {"cell": {"a": 6.299, "b": 6.078, "c": 10.128, "beta": 126.24}, "sites": [["Ba", "4e", 0.2685, 0.0421, 0.7579], ["Mg", "2a", 0, 0, 0], ["O", "4e", 0.1766, -0.002, 0.2553], ["O", "4e", 0.2383, 0.739, 0.0376], ["O", "4e", 0.3086, 0.217, 0.0435], ["H", "4e", 0.2624, 0.167, 0.4654], ["H", "4e", 0.2598, 0.6764, 0.9587], ["H", "4e", 0.3554, 0.556, 0.8201]], "relaxed_in": "r²SCAN", "starting_structure": "a guess, made by putting other elements into another crystal's structure, and relaxing or resizing it with learned potentials"}, "ground_state": {"method": "r²SCAN", "program": "dft", "energy_above_hull_meV_per_atom": 0, "magnetic_order": "none"}, "notes_on_the_results": {"notes": ["Without the coupling, neither edge is a threefold level that lies clear of the other bands, so no split-off energy is given."]}, "run_times": {"this_property": ["r²SCAN+SOC single point with band energies (30 atoms, 36 k-points, with a search for the band edges over many further k-points): 40 s on 16 vCPUs (Intel Xeon)."]}}